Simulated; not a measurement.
{"material": "amorphous SiO₂/largely crystalline HfO₂ with an oxide layer of 50% Dy and 50% P", "family": "dipole layers between amorphous silica and largely crystalline hafnia", "design": {"dopant": "Dy", "codopant": "P", "share": 50}, "added_cations_1e14_per_cm2": {"Dy": 3.63, "P": 3.63}, "method": "Learned potentials made this structure. NEP89 quenched the two films, and PET-MAD relaxed them, and then, with every mass set to 25 u, melted the middle of the stack at 5000 K, held it at 3200 K for 4.5 ps, cooled it to 1400 K in 9 ps and then to 100 K, and relaxed it. r²SCAN in our DFT code at 500 eV (PAW, Γ point, dipole correction) then relaxed it for up to 12 steps, towards 0.12 eV/Å. Atoms tagged 0 stayed where the potentials put them, and those tagged 2 moved as one body. The undoped stacks' and crystalline oxides' values were calculated beforehand in our DFT code, with the same PAW files. A threshold shift is the vacuum step of a blank, which is the same stack with a layer of HfO₂, less this stack's. The learned potential is poor for open 4f shells, so it melted Y in place of Dy, and only the DFT relaxation tells the two apart. There Dy is trivalent, with its 4f electrons held in the core, so their levels are left out of the gap. In trials with P alone, no chain of bonds joined the silica to the hafnia in 3 of 16 cells. The shift of such a cell is that of two separate faces with the oxide between them, and not of a bonded gate stack.", "check_against_measurements": "This method missed its check: for six elements, differences between mean shifts were 0.32 V off, where 0.25 was allowed and predicting no change gives 0.44. That supports a large change's direction, and not its size. The other quantities are unchecked. Measured with Dy alone, in other stacks: about −0.25 V from a 1 nm cap, of which an unknown share reached the interface (Van Elshocht et al., Journal of Vacuum Science and Technology B 27, 209, 2009). No measured shift was compared for P.", "limits": "There is no silicon channel, gate metal or fixed charge, and the layer was put at the interface by hand. The potentials have no explicit long-range electrostatics. PET-MAD's energies favour large dipoles more than r²SCAN's do, so it probably exaggerates differences between layers. The slab's free faces can set its gap. The melt's height is fixed by an assumed volume for each oxide, which the added thickness mostly repeats.", "note": "This is one small glass. Its step scatters from glass to glass by 0.6 to 1.2 V, depending on the layer, so only the mean of many is a prediction. A state's shares are as our DFT code divides it among the atoms, and another division would give other shares.", "caution": "Some of these results are doubtful; see the notes after them.", "zero_of_the_shifts": "The blank only adds HfO₂ to HfO₂, which should shift nothing, yet its vacuum step lies 0.26 ± 0.05 V from that of the stack with no layer, for an unknown cause. So the zero of these shifts is unsure by about that much, and those from the blank were mostly more negative than the measured ones. This layer's mean shift is negative from the blank and positive from the stack with no layer, so the calculation doesn't show which way it moves a threshold.", "threshold_shift_of_all_cells_V": {"mean": -0.204, "standard_error": 0.08, "cells": 128, "mean_from_the_stack_with_no_layer": 0.061}, "r2SCAN": {"vacuum_step_hafnia_less_silica_eV": -0.567, "slab_gap_eV": 4.385, "highest_filled_state_shares": {"O": 0.95, "Si": 0.0, "Hf": 0.05, "Dy": 0.0, "P": 0.0}, "lowest_empty_state_shares": {"O": 0.65, "Si": 0.19, "Hf": 0.1, "Dy": 0.05, "P": 0.0}, "threshold_shift_V": -1.378, "largest_force_left_eV_per_angstrom": 0.243, "dopants": {"Dy": {"effective_coordination_number": 5.31, "oxygen_bond_angstrom": 2.255, "share_of_its_oxygens_on_Si": 0.44, "share_of_its_oxygens_on_Hf": 0.17}, "P": {"effective_coordination_number": 3.94, "oxygen_bond_angstrom": 1.531, "share_of_its_oxygens_on_Si": 0.13, "share_of_its_oxygens_on_Hf": 0.33}}, "Si_O_Si_bridges": 44, "oxygens_on_one_Si": 8, "O_O_bonds": 0}, "structure_from_the_learned_potentials": {"cell_angstrom": [10.5, 10.5, 30.0], "elements": "O O O O O Si Si O Si Si Si Si O O O O O O Si O O O Si O Si Si O Si Si O O O O O O Si O O O O Si O O O O Si Si Si O O O Si Si Si O O O O O O O Si O O O Si O O Si Si O O Hf Hf O Hf Hf O Hf O O O O O Hf O O O O Hf O O Hf Hf Hf Hf Hf O Hf O O Hf Hf O O O O O O O O Hf O O Hf O Hf O O O O O Hf O O Hf O O O O O Hf O O O O Hf O Hf O O O Hf O O O O O Dy O O P O O P O O P P O O Dy O Dy Dy O O O", "tags": "111000101010110100111100010011000101110011101011010100111101110001110000212121122211121111122121111122212111222222222221211111122122211121121222111111111111111111111111", "positions_angstrom": [[1.202, 0.402, 12.148], [1.633, 7.574, 10.278], [9.897, 7.953, 12.479], [3.056, 2.138, 5.379], [9.836, 2.84, 7.672], [6.588, 8.017, 8.629], [9.945, 6.246, 12.256], [6.633, 6.939, 7.425], [2.928, 8.258, 9.513], [5.746, 5.693, 6.937], [6.29, 3.076, 11.416], [9.728, 3.36, 6.118], [7.475, 7.18, 12.294], [3.096, 2.021, 14.161], [7.892, 8.933, 8.474], [3.255, 1.074, 10.653], [4.562, 0.267, 6.547], [6.863, 2.815, 7.612], [6.453, 6.298, 11.404], [1.563, 2.956, 11.91], [7.462, 1.9, 11.557], [6.44, 7.121, 9.98], [1.737, 2.535, 6.213], [1.404, 1.349, 7.289], [3.181, 6.99, 6.792], [0.238, 6.919, 9.597], [0.522, 5.616, 8.621], [4.098, 9.515, 7.413], [8.31, 8.344, 13.08], [3.112, 7.44, 13.533], [2.936, 9.624, 8.565], [5.341, 8.984, 8.302], [10.031, 4.957, 6.243], [8.69, 10.274, 10.494], [1.696, 6.51, 6.391], [1.706, 1.508, 11.06], [3.688, 8.917, 10.845], [3.236, 4.78, 12.984], [3.284, 7.019, 8.427], [5.412, 4.876, 8.298], [4.319, 10.42, 11.199], [0.718, 1.613, 9.762], [6.786, 4.658, 11.403], [1.871, 3.975, 6.982], [5.259, 2.679, 12.622], [6.883, 3.196, 6.017], [1.696, 4.349, 12.862], [4.506, 1.595, 13.611], [3.531, 8.483, 6.291], [2.164, 6.036, 17.29], [0.426, 2.668, 5.257], [4.022, 6.162, 13.322], [5.512, 3.273, 8.412], [0.095, 1.511, 8.245], [5.901, 10.464, 10.749], [9.249, 5.526, 13.469], [9.67, 6.264, 10.635], [10.216, 8.378, 9.053], [6.562, 4.777, 5.888], [4.353, 0.148, 12.809], [7.685, 9.818, 12.689], [9.151, 9.613, 9.097], [9.449, 0.382, 8.147], [4.343, 6.039, 6.212], [8.344, 2.953, 5.41], [7.412, 0.262, 11.383], [5.572, 2.854, 9.966], [4.995, 6.416, 12.054], [0.892, 5.282, 7.083], [4.426, 1.811, 6.17], [4.299, 2.592, 7.593], [5.72, 2.302, 5.322], [7.424, 1.808, 24.313], [0.425, 2.922, 20.587], [2.171, 0.664, 24.732], [0.451, 8.201, 20.652], [3.923, 1.815, 24.312], [3.877, 3.939, 19.054], [9.394, 0.275, 19.176], [2.168, 5.918, 24.74], [0.42, 3.068, 22.734], [9.171, 8.358, 24.682], [6.957, 6.723, 19.36], [9.996, 9.353, 16.622], [3.925, 2.748, 20.647], [5.676, 0.664, 24.735], [7.455, 4.139, 19.01], [5.816, 1.027, 17.399], [2.14, 1.722, 20.999], [7.467, 2.98, 20.671], [7.151, 10.183, 15.8], [0.418, 5.593, 22.925], [3.919, 7.068, 24.31], [2.152, 0.212, 19.578], [9.172, 9.726, 23.203], [3.219, 7.697, 17.766], [7.508, 8.294, 20.529], [5.662, 4.242, 21.017], [9.034, 5.483, 19.061], [9.058, 1.708, 20.555], [9.169, 5.916, 24.743], [0.42, 1.811, 24.313], [5.672, 9.729, 23.207], [3.825, 1.288, 19.237], [5.671, 5.92, 24.739], [0.442, 9.487, 19.108], [4.768, 7.474, 16.503], [2.014, 9.525, 21.134], [7.423, 0.343, 22.915], [5.67, 3.106, 24.687], [9.172, 3.103, 24.695], [2.17, 9.732, 23.204], [2.168, 8.359, 24.676], [0.42, 8.319, 22.723], [7.422, 7.065, 24.312], [0.42, 0.346, 22.917], [9.17, 4.475, 23.22], [7.43, 3.066, 22.734], [5.667, 8.36, 24.682], [3.791, 9.392, 18.811], [3.922, 8.32, 22.724], [4.084, 6.506, 19.186], [2.253, 5.238, 19.111], [1.656, 7.012, 19.74], [9.17, 4.228, 21.081], [5.445, 0.056, 19.22], [1.075, 9.964, 14.698], [7.426, 8.315, 22.726], [3.92, 5.592, 22.927], [0.61, 1.492, 19.06], [3.924, 0.346, 22.919], [5.671, 4.48, 23.217], [2.173, 3.105, 24.687], [5.93, 1.684, 20.417], [2.163, 4.222, 21.03], [9.29, 7.005, 20.374], [0.419, 7.067, 24.309], [9.151, 9.529, 21.007], [5.576, 5.207, 19.094], [9.17, 0.659, 24.733], [5.886, 9.448, 20.904], [7.423, 5.592, 22.926], [2.168, 4.478, 23.216], [3.923, 3.068, 22.73], [7.586, 9.574, 18.833], [7.43, 2.235, 15.823], [8.724, 1.584, 17.767], [8.486, 8.166, 14.611], [1.537, 8.661, 12.933], [0.67, 7.608, 15.103], [0.955, 3.967, 14.246], [8.904, 2.359, 16.462], [6.971, 6.51, 15.882], [5.326, 5.067, 17.045], [6.46, 0.981, 16.024], [0.338, 4.396, 19.091], [1.966, 8.992, 16.794], [5.52, 6.186, 16.025], [0.745, 8.956, 15.865], [9.305, 6.488, 17.397], [9.879, 1.696, 15.523], [8.025, 8.311, 16.657], [4.907, 5.761, 14.66], [10.137, 5.558, 15.477], [1.031, 1.662, 14.102], [9.196, 3.834, 16.626], [1.007, 5.717, 12.248], [5.442, 1.281, 14.91]]}, "structure_after_r2SCAN": {"cell_angstrom": [10.5, 10.5, 30.0], "elements": "O O O O O Si Si O Si Si Si Si O O O O O O Si O O O Si O Si Si O Si Si O O O O O O Si O O O O Si O O O O Si Si Si O O O Si Si Si O O O O O O O Si O O O Si O O Si Si O O Hf Hf O Hf Hf O Hf O O O O O Hf O O O O Hf O O Hf Hf Hf Hf Hf O Hf O O Hf Hf O O O O O O O O Hf O O Hf O Hf O O O O O Hf O O Hf O O O O O Hf O O O O Hf O Hf O O O Hf O O O O O Dy O O P O O P O O P P O O Dy O Dy Dy O O O", "tags": "111000101010110100111100010011000101110011101011010100111101110001110000212121122211121111122121111122212111222222222221211111122122211121121222111111111111111111111111", "positions_angstrom": [[1.27, 0.376, 12.084], [1.628, 7.59, 10.26], [9.988, 7.978, 12.406], [3.056, 2.138, 5.379], [9.836, 2.84, 7.672], [6.588, 8.017, 8.629], [10.011, 6.25, 12.239], [6.633, 6.939, 7.425], [2.926, 8.256, 9.511], [5.746, 5.693, 6.937], [6.324, 3.07, 11.401], [9.728, 3.36, 6.118], [7.596, 7.129, 12.286], [3.128, 2.014, 14.093], [7.892, 8.933, 8.474], [3.308, 1.054, 10.576], [4.562, 0.267, 6.547], [6.863, 2.815, 7.612], [6.535, 6.299, 11.392], [1.603, 2.916, 11.812], [7.5, 1.894, 11.508], [6.516, 7.125, 9.975], [1.737, 2.535, 6.213], [1.404, 1.349, 7.289], [3.181, 6.99, 6.792], [0.233, 6.919, 9.598], [0.522, 5.616, 8.621], [4.098, 9.515, 7.413], [8.396, 8.353, 13.018], [3.028, 7.335, 13.4], [2.936, 9.624, 8.565], [5.341, 8.984, 8.302], [10.031, 4.957, 6.243], [8.733, 10.271, 10.473], [1.696, 6.51, 6.391], [1.764, 1.471, 10.991], [3.724, 8.901, 10.814], [3.325, 4.756, 12.634], [3.284, 7.019, 8.427], [5.412, 4.876, 8.298], [4.357, 10.402, 11.151], [0.731, 1.592, 9.74], [6.821, 4.652, 11.399], [1.871, 3.975, 6.982], [5.31, 2.647, 12.598], [6.883, 3.196, 6.017], [1.78, 4.342, 12.688], [4.534, 1.569, 13.566], [3.531, 8.483, 6.291], [1.951, 5.869, 17.026], [0.426, 2.668, 5.257], [4.021, 6.128, 13.154], [5.512, 3.273, 8.412], [0.095, 1.511, 8.245], [5.936, 10.46, 10.694], [9.463, 5.617, 13.563], [9.637, 6.293, 10.621], [10.228, 8.366, 9.0], [6.562, 4.777, 5.888], [4.378, 0.127, 12.754], [7.697, 9.792, 12.622], [9.166, 9.598, 9.076], [9.449, 0.382, 8.147], [4.343, 6.039, 6.212], [8.344, 2.953, 5.41], [7.439, 0.256, 11.337], [5.586, 2.856, 9.96], [5.08, 6.516, 12.006], [0.892, 5.282, 7.083], [4.426, 1.811, 6.17], [4.299, 2.592, 7.593], [5.72, 2.302, 5.322], [7.433, 1.684, 24.082], [0.406, 2.791, 20.357], [2.18, 0.541, 24.502], [0.45, 8.084, 20.436], [3.932, 1.691, 24.082], [3.872, 3.809, 18.802], [9.421, 0.17, 18.872], [2.177, 5.794, 24.51], [0.429, 2.944, 22.503], [9.18, 8.234, 24.451], [6.94, 6.611, 19.182], [9.97, 9.528, 16.587], [3.937, 2.629, 20.416], [5.684, 0.54, 24.505], [7.435, 4.022, 18.789], [5.881, 1.03, 17.314], [2.138, 1.62, 20.759], [7.467, 2.854, 20.447], [7.246, 10.224, 15.709], [0.427, 5.47, 22.695], [3.928, 6.944, 24.08], [2.162, 0.099, 19.355], [9.18, 9.602, 22.973], [3.023, 7.636, 17.7], [7.539, 8.186, 20.333], [5.655, 4.128, 20.785], [9.009, 5.362, 18.847], [9.049, 1.585, 20.28], [9.178, 5.792, 24.512], [0.429, 1.687, 24.083], [5.681, 9.605, 22.977], [3.843, 1.151, 19.034], [5.68, 5.796, 24.509], [0.445, 9.367, 18.931], [4.412, 7.345, 16.296], [2.03, 9.396, 20.902], [7.432, 0.219, 22.684], [5.679, 2.983, 24.457], [9.181, 2.979, 24.465], [2.179, 9.608, 22.973], [2.176, 8.235, 24.446], [0.429, 8.196, 22.493], [7.43, 6.941, 24.082], [0.429, 0.222, 22.687], [9.179, 4.351, 22.99], [7.439, 2.942, 22.504], [5.676, 8.237, 24.452], [3.846, 9.239, 18.639], [3.93, 8.196, 22.493], [4.029, 6.349, 18.908], [2.238, 5.08, 18.883], [1.677, 6.958, 19.39], [9.157, 4.106, 20.846], [5.471, -0.063, 19.052], [1.095, 10.114, 14.686], [7.434, 8.191, 22.495], [3.929, 5.469, 22.696], [0.631, 1.382, 18.817], [3.933, 0.222, 22.689], [5.68, 4.357, 22.987], [2.182, 2.982, 24.457], [5.916, 1.564, 20.25], [2.149, 4.129, 20.781], [9.306, 6.874, 20.162], [0.428, 6.943, 24.079], [9.178, 9.403, 20.782], [5.579, 5.103, 18.879], [9.178, 0.536, 24.503], [5.912, 9.326, 20.711], [7.432, 5.468, 22.696], [2.177, 4.355, 22.986], [3.932, 2.944, 22.5], [7.587, 9.474, 18.626], [7.399, 2.308, 15.707], [8.787, 1.587, 17.548], [8.646, 8.271, 14.538], [1.54, 8.735, 12.974], [0.726, 7.78, 15.112], [1.153, 4.013, 14.134], [8.901, 2.426, 16.278], [6.726, 6.812, 15.605], [5.44, 5.082, 16.834], [6.511, 0.992, 15.937], [0.315, 4.276, 18.877], [1.942, 9.178, 16.811], [5.376, 6.227, 15.83], [0.74, 9.137, 15.854], [9.311, 6.484, 17.25], [9.813, 1.816, 15.245], [8.047, 8.273, 16.526], [4.813, 5.639, 14.506], [10.543, 5.579, 15.567], [1.052, 1.745, 13.962], [9.236, 3.883, 16.511], [1.026, 5.634, 12.037], [5.447, 1.216, 14.856]]}, "notes_on_the_results": {"known_limit": "Where our DFT code holds a lanthanide's 4f shell in the core, it uses pslibrary's PAW files with an added f projector. That projector was set by agreement with VASP, so a repeat in VASP isn't wholly independent. "}, "run_times": ["melt and quench of 2 cells with the learned potential PET-MAD, 64 runs (168 atoms): 2,572 to 6,268 s each on 4 vCPUs (AMD EPYC, Intel Xeon).", "r²SCAN relaxation in our DFT code, 128 runs (168 atoms): 143 to 1,090 s each on 16 vCPUs (AMD EPYC, Intel Xeon).", "HSE06 single point in our DFT code, 4 runs (168 atoms): 658 to 1,428 s each on 16 vCPUs (AMD EPYC, Intel Xeon)."]}